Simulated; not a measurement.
{"series": "Loss of a proton from Cu(II) with n × imidazole, at a net charge of +2", "what_changes": "the number of ligands, n", "about": "These values are gathered from the members' own records, and the series may have further members that aren't given here. A pair of members is compared in the methods that have both. The methods disagree on it if two put it in opposite orders, each by more than any stated margin, and it's otherwise too close to tell if one is within that margin. Signs are counted likewise. A percentage is null where the mean size is within the margin. Agreement between methods doesn't show that they're right.", "quantities": [{"quantity": "pKa, with 12 outer waters", "methods_and_checks": ["Single points in def2-TZVPD and SMD water, with any CCSD(T) in a local approximation (DLPNO) and near its basis limit, on B3LYP-D4's structures and vibrations of the lowest forms that a learned potential proposed, at 25 °C. Any CCSD(T) has ωB97M-V's outer waters. All methods share their arrangements, which scatter by about 6 kJ/mol a solute, so small differences between members may be chance. Against 183 pKa values of complexes and oxoacids that were measured, or follow from measured constants, ωB97M-V's values with 12 outer waters were 1.6 powers of ten off on average (26% of their mean size), with a mean error of −0.3. The other methods' average misses were: PBE0-D3(BJ) 2.2, r²SCAN-D4 2.6, CCSD(T) 2.1 (on 81). Between like-charged cases that differ only in the ion or the ligand, the 1548 changes were off by 55% of their measured mean size, and 90% of the 1221 of a power of ten or more had the right sign. Within one oxidation state, the 563 changes were off by 80% of their measured mean size, and 85% of the 362 of a power of ten or more had the right sign. The check of ωB97M-V, whose marks were 2 powers of ten, 50% and 85%, was missed. "], "members": [{"member": "n = 1", "note": "[Cu(C₃H₄N₂)(H₂O)₄]²⁺ ⇌ [Cu(C₃H₄N₂)(OH)(H₂O)₃]⁺ + H⁺.", "ωB97M-V": 6.2, "PBE0-D3(BJ)": 5.5, "r²SCAN-D4": 3.5}, {"member": "n = 2", "note": "[Cu(C₃H₄N₂)₂(H₂O)₃]²⁺ ⇌ [Cu(C₃H₄N₂)₂(OH)(H₂O)₂]⁺ + H⁺.", "ωB97M-V": 7.4, "PBE0-D3(BJ)": 5.7, "r²SCAN-D4": 5.2}], "agreement": {"margin": 0.5, "all methods": {"on_each_member's_sign": {"agree": 2, "disagree": 0}, "on_each_pair's_order": {"agree": 0, "disagree": 0, "too_close_to_tell": 1}}, "PBE0-D3(BJ) against ωB97M-V": {"on_each_member's_sign": {"agree": 2, "disagree": 0}, "on_each_pair's_order": {"agree": 0, "disagree": 0, "too_close_to_tell": 1}, "mean_difference": -1.2, "mean_absolute_difference_as_percent_of_the_mean_size": 17.6, "mean_absolute_difference_in_changes_between_members_as_percent_of_their_mean_size": 83.3}, "r²SCAN-D4 against ωB97M-V": {"on_each_member's_sign": {"agree": 2, "disagree": 0}, "on_each_pair's_order": {"agree": 1, "disagree": 0}, "mean_difference": -2.45, "mean_absolute_difference_as_percent_of_the_mean_size": 36.0, "mean_absolute_difference_in_changes_between_members_as_percent_of_their_mean_size": 41.7}}}, {"quantity": "pKa, with no outer waters", "methods_and_checks": ["Single points in def2-TZVPD and SMD water, with any CCSD(T) in a local approximation (DLPNO) and near its basis limit, on B3LYP-D4's structures and vibrations of the lowest forms that a learned potential proposed, at 25 °C. Each species' form was chosen by ωB97M-V, allowing for outer waters, and so needn't be its lowest without them, or in another method. Against 184 pKa values of complexes and oxoacids that were measured, or follow from measured constants, ωB97M-V's values with no outer waters were 3.7 powers of ten off on average (61% of their mean size), with a mean error of −1.6. The other methods' average misses were: PBE0-D3(BJ) 3.7, r²SCAN-D4 3.6, LC-ωPBE-D3(BJ) 3.8, CCSD(T) 4.3 (on 98). Between like-charged cases that differ only in the ion or the ligand, the 1583 changes were off by 91% of their measured mean size, and 87% of the 1256 of a power of ten or more had the right sign. Within one oxidation state, the 564 changes were off by 118% of their measured mean size, and 85% of the 363 of a power of ten or more had the right sign. The check of ωB97M-V, whose marks were 2 powers of ten, 50% and 85%, was missed. "], "members": [{"member": "n = 1", "note": "[Cu(C₃H₄N₂)(H₂O)₄]²⁺ ⇌ [Cu(C₃H₄N₂)(OH)(H₂O)₃]⁺ + H⁺.", "ωB97M-V": 4.2, "PBE0-D3(BJ)": 6.9, "r²SCAN-D4": 4.2, "LC-ωPBE-D3(BJ)": 6.8}, {"member": "n = 2", "note": "[Cu(C₃H₄N₂)₂(H₂O)₄]²⁺ ⇌ [Cu(C₃H₄N₂)₂(OH)(H₂O)₂]⁺ + H₂O + H⁺.", "ωB97M-V": 5.2, "PBE0-D3(BJ)": 7.4, "r²SCAN-D4": 5.4, "LC-ωPBE-D3(BJ)": 6.9}], "agreement": {"margin": 0.5, "all methods": {"on_each_member's_sign": {"agree": 2, "disagree": 0}, "on_each_pair's_order": {"agree": 0, "disagree": 0, "too_close_to_tell": 1}}, "PBE0-D3(BJ) against ωB97M-V": {"on_each_member's_sign": {"agree": 2, "disagree": 0}, "on_each_pair's_order": {"agree": 0, "disagree": 0, "too_close_to_tell": 1}, "mean_difference": 2.45, "mean_absolute_difference_as_percent_of_the_mean_size": 52.1, "mean_absolute_difference_in_changes_between_members_as_percent_of_their_mean_size": 50.0}, "r²SCAN-D4 against ωB97M-V": {"on_each_member's_sign": {"agree": 2, "disagree": 0}, "on_each_pair's_order": {"agree": 1, "disagree": 0}, "mean_difference": 0.1, "mean_absolute_difference_as_percent_of_the_mean_size": 2.1, "mean_absolute_difference_in_changes_between_members_as_percent_of_their_mean_size": 20.0}, "LC-ωPBE-D3(BJ) against ωB97M-V": {"on_each_member's_sign": {"agree": 2, "disagree": 0}, "on_each_pair's_order": {"agree": 0, "disagree": 0, "too_close_to_tell": 1}, "mean_difference": 2.15, "mean_absolute_difference_as_percent_of_the_mean_size": 45.7, "mean_absolute_difference_in_changes_between_members_as_percent_of_their_mean_size": 90.0}}}]}